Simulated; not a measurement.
{"formula": "C13H9Fe2NO6S", "space_group": "P-1", "property": "Mössbauer parameters", "of": {"nucleus": "57Fe"}, "method": {"name": "r²SCAN+rVV10", "program": "dft", "known_error": "In our tests its isomer shifts missed 37 measured ones by 0.07 mm/s on average, and its splittings were typically a quarter off, but far more in FeSi, FeP and FeSe and where d orbitals are nearly degenerate."}, "notes": ["The parameters are for atoms at rest. Velocities are for the γ ray of 14.41 keV. The splitting has the sign of eQVzz, for the excited level's tabulated quadrupole moment Q of +160 mb (Stone, IAEA, INDC(NDS)-0833, 2021). A site's number counts its element's sites in the structure's order.", "The isomer shift is against α-iron, at room temperature, from the density at the nucleus by a straight line that is fitted to the measured shifts of 37 sites.", "Where the asymmetry is near 1, the signs and Vzz's axis say little.", "The remaining notes are on the crystal's structure and ground state.", "In a crystal of molecules, the gap in r²SCAN+rVV10 was typically 35 to 45% narrower than by G₀W₀ in our tests."], "structure": {"cell": {"a": 7.774, "b": 8.133, "c": 12.375, "alpha": 97.61, "beta": 94.07, "gamma": 108.63}, "sites": [["N", "2i", 0.0637, 0.2098, 0.3], ["H", "2i", 0.0367, 0.3907, 0.425], ["H", "2i", 0.0346, 0.0637, 0.9167], ["H", "2i", 0.1417, 0.8898, 0.155], ["H", "2i", 0.1561, 0.2261, 0.7441], ["H", "2i", 0.1902, 0.8266, 0.4897], ["H", "2i", 0.2892, 0.1446, 0.5744], ["H", "2i", 0.3029, 0.6751, 0.0507], ["H", "2i", 0.4089, 0.7985, 0.1799], ["H", "2i", 0.4534, 0.2391, 0.9248], ["Fe", "2i", 0.2384, 0.3998, 0.2293], ["Fe", "2i", 0.5056, 0.2826, 0.2193], ["C", "2i", 0.0089, 0.0392, 0.2532], ["C", "2i", 0.0093, 0.7474, 0.6094], ["C", "2i", 0.08, 0.9919, 0.1489], ["C", "2i", 0.0722, 0.4831, 0.1818], ["C", "2i", 0.117, 0.0911, 0.703], ["C", "2i", 0.1358, 0.8693, 0.5622], ["C", "2i", 0.1907, 0.0456, 0.6096], ["C", "2i", 0.3361, 0.5514, 0.3491], ["C", "2i", 0.3389, 0.5664, 0.6741], ["C", "2i", 0.3545, 0.817, 0.8532], ["C", "2i", 0.4172, 0.5384, 0.1527], ["C", "2i", 0.433, 0.1291, 0.3066], ["C", "2i", 0.4219, 0.7043, 0.1118], ["O", "2i", 0.0296, 0.4524, 0.8505], ["O", "2i", 0.2332, 0.4651, 0.6077], ["O", "2i", 0.2612, 0.8803, 0.8981], ["O", "2i", 0.3832, 0.0274, 0.3639], ["O", "2i", 0.4041, 0.6551, 0.4264], ["O", "2i", 0.453, 0.5176, 0.8661], ["S", "2i", 0.2414, 0.1793, 0.1052]], "relaxed_in": "r²SCAN+rVV10", "starting_structure": "a measured one from the Crystallography Open Database"}, "values": {"sites": {"Fe1": {"isomer_shift_mm_per_s": -0.21, "quadrupole_splitting_mm_per_s": -0.37, "Vzz_1e21_V_per_m2": -1.94, "asymmetry": 0.92, "Vzz_axis": "at 20° to its shortest bond (to C)"}, "Fe2": {"isomer_shift_mm_per_s": -0.17, "quadrupole_splitting_mm_per_s": 1.59, "Vzz_1e21_V_per_m2": 8.52, "asymmetry": 0.88, "Vzz_axis": "towards a neighbouring C"}}, "mean_isomer_shift_mm_per_s": -0.19}, "ground_state": {"method": "r²SCAN+rVV10", "program": "dft", "energy_above_hull_meV_per_atom": 296, "magnetic_order": "none"}, "notes_on_the_results": {"notes": ["By Löwdin's projections, Fe1's d orbitals hold 6.87 electrons, and dxy + dx²−y² − (dxz + dyz)/2 − dz² is −0.13, with z along the axis of Vzz; Fe2's d orbitals hold 6.85 electrons, and dxy + dx²−y² − (dxz + dyz)/2 − dz² is +0.29, with z along the axis of Vzz. These counts move charge from anions to cations, so they compare only between sites with like neighbours, and to about 0.03 electron. A positive imbalance makes Vzz more positive, but uneven p orbitals, which aren't counted, often outweigh it.", "The remaining notes are on the crystal's structure and ground state.", "Its volume ends 8% smaller than in the measured structure from which it began. The calculation leaves out thermal and zero-point expansion."]}, "run_times": {"this_property": ["r²SCAN+rVV10 single point with electric field gradients (64 atoms, 64 k-points): 55 s on 16 vCPUs (Intel Xeon).", "r²SCAN+rVV10 single point (64 atoms, 64 k-points): 65 s on 16 vCPUs (AMD EPYC).", "Together these used 32 vCPU-minutes."]}}